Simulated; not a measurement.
{"formula": "BiSbSeBr", "space_group": "R-3m", "property": "effective masses", "method": {"name": "r²SCAN+rVV10 without spin–orbit coupling or phonons, as the bare bands' conductivity masses, averaged over each edge's carriers at 300 K", "program": "The DFT code and BoltzTraP2 26.3.1", "known_error": "In our tests on two lead chalcogenides, of whose gaps spin–orbit coupling takes much, masses without it were about four times the measured ones or more."}, "notes": ["A carrier's mass is the harmonic mean over directions.", "The distance to the next band is the least at one k-point, among the states within 0.1 eV of the edge.", "Coordinates of k are in the reciprocal axes of the conventional cell.", "The remaining notes are on the crystal's structure and ground state.", "Without spin–orbit coupling, the gap in r²SCAN+rVV10 of a compound of Pb, Bi or Po can be far wider than the real one, as it is in PbTe and Bi₂Te₃.", "With spin–orbit coupling a gap in r²SCAN+rVV10 is usually too narrow, so it needn't be nearer the real one than the gap without."], "caution": "Some of these results are doubtful; see the notes after them.", "values": {"electron_mass_mₑ": 0.26, "electron_masses_by_direction_mₑ": {"in the ab plane": 0.2, "along c": 0.68}, "electron_density_of_states_mass_mₑ": 0.26, "effective_density_of_conduction_states_at_300_K_per_cm3": 3.3e+18, "conduction_bottom_at": "zone-boundary point k = (0, 0, 1.5)", "distance_to_the_next_conduction_band_eV": 0.36, "hole_mass_mₑ": 1.5, "hole_masses_by_direction_mₑ": {"in the ab plane": 1.1, "along c": 7.9}, "hole_density_of_states_mass_mₑ": 5.2, "effective_density_of_valence_states_at_300_K_per_cm3": 3e+20, "valence_top_at": "near k = (0.09, 0.09, 1.49)", "distance_to_the_next_valence_band_eV": 0.0}, "structure": {"cell": {"a": 4.136, "c": 52.639}, "sites": [["Bi", "6c", 0, 0, 0.0565], ["Sb", "6c", 0, 0, 0.1818], ["Se", "6c", 0, 0, 0.3061], ["Br", "6c", 0, 0, 0.4263]], "relaxed_in": "r²SCAN+rVV10", "starting_structure": "a calculated one, made by putting other elements into a structure from the Materials Project or the Crystallography Open Database and relaxing it with the learned potential PET-OMat"}, "ground_state": {"method": "r²SCAN+rVV10", "program": "dft", "energy_above_hull_meV_per_atom": 24, "magnetic_order": "none"}, "notes_on_the_results": {"notes": ["Spin–orbit coupling, which is left out, takes much of HSE06's gap, so the real masses may be far from these, and even several times lighter.", "With spin–orbit coupling HSE06 leaves little or no gap, so the real crystal may be a semimetal without these band edges.", "The remaining notes are on the crystal's structure and ground state.", "Spin–orbit coupling takes the ground state's density of states at the Fermi level from 0.00 to 0.13 per eV per atom."]}, "run_times": {"this_property": ["r²SCAN+rVV10 single point with band energies, 2 runs (8 atoms, 121 k-points): 8 s (bands at 1 k-point) and 18 s (bands at 28 k-points) on 4 vCPUs (Intel Xeon).", "r²SCAN+rVV10 single point with band energies, 5 runs (8 atoms, 121 k-points): from 8 s (bands at 101 k-points) to 23 s (bands at 320 k-points) on 16 vCPUs (Intel Xeon), summing to 87 s.", "BoltzTraP2, band interpolation and Boltzmann transport (8 atoms, 5 bands, 552 irreducible k-points): 12 s on 4 vCPUs (AMD EPYC).", "Together these used 26 vCPU-minutes."]}}